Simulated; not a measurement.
{"formula": "ZnGe(SO4)3", "space_group": "R3c", "property": "refractive index and optical absorption", "method": {"name": "r²SCAN by independent particles, moved to HSE06's gap, without excitons, local fields, phonons or spin–orbit coupling", "program": "dft", "known_error": "In our tests on 54 crystals with direct gaps over 1.2 eV, it missed the refractive index measured below the gap by 3% on average, while Abbe numbers were about a quarter too high, and absorption near the edge was often only half the measured."}, "notes": ["The remaining notes are on the crystal's structure and ground state.", "The gap in r²SCAN is typically 20 to 30% too narrow, by our tests."], "caution": "The crystal's structure or ground state is in some doubt; see the notes after the results.", "structure": {"cell": {"a": 7.963, "c": 23.209}, "sites": [["Zn", "6a", 0, 0, 0.0047], ["Ge", "6a", 0, 0, 0.1988], ["S", "18b", 0.0545, 0.3668, 0.2712], ["O", "18b", 0.0791, 0.2276, 0.5623], ["O", "18b", 0.0938, 0.2137, 0.2485], ["O", "18b", 0.0953, 0.478, 0.6231], ["O", "18b", 0.1925, 0.4379, 0.3225]], "relaxed_in": "r²SCAN", "starting_structure": "a calculated one from the Materials Project"}, "values": {"refractive_index_at_long_wavelengths": 1.63, "electronic_permittivity": 2.66, "refractive_index_at_589_nm": 1.64, "birefringence_at_long_wavelengths": 0.001, "birefringence_at_589_nm": 0.0, "abbe_number": 67, "onset_of_direct_absorption_at_1_per_μm_eV": 5.59, "onset_above_band_gap_eV": 0.65, "onset_of_direct_absorption_at_10_per_μm_eV": 7.15, "direct_absorption_at_589_nm_per_μm": 0, "efficiency_of_an_ideal_solar_cell_0.5_μm_thick_by_direct_absorption_percent": 0.0}, "ground_state": {"method": "r²SCAN", "program": "dft", "energy_above_hull_meV_per_atom": 3, "magnetic_order": "none"}, "notes_on_the_results": {"notes": ["Every transition is moved up by 1.27 eV, which makes the least direct gap 4.96 eV, as in HSE06. That is also its band gap, to within 0.02 eV.", "The transition across r²SCAN's least direct gap, at Γ, is weak: its Kane energy 2|p|²/m is 0.16 eV, as a mean over polarisations (0.24 across c and 0.00 along c). That is summed over the 2 transitions within about 0.03 eV of the lowest. The first transition at that point whose mean Kane energy is 1 eV or more lies 1.94 eV higher.", "Direct absorption that is under 1 per μm, but can still matter in a thick piece, begins at the least direct gap of 4.96 eV.", "Some polarisation reaches 1 per μm at 5.58 eV, and at 5.71 eV all of them do, a spread of 0.13 eV. By axis, it is first reached at 5.71 eV across c and 5.58 eV along c.", "Up to 12 eV, the mean ε₂, smoothed, has a peak of 1.0 at 8.8 eV.", "The onsets share the error of HSE06's gap. In our tests on crystals other than halides to which it gave 4 to 6 eV, HSE06 missed 14 measured band gaps by 0.4 eV on average, nearly always too narrow, and 28 edges of absorption by as much, either way.", "The remaining notes are on the crystal's structure and ground state.", "The crystal's relaxation moved far from the starting structure."]}, "run_times": {"this_property": ["HSE06 single point with band energies (34 atoms, 16 k-points, bands at 3 k-points): 57 s on 16 vCPUs (AMD EPYC).", "r²SCAN single point with independent-particle optics, 2 runs (34 atoms, 50 k-points): 42 s (1 k-point for the optics, 56 empty bands) and 12 min (95 empty bands) on 4 vCPUs (AMD EPYC).", "Together these used 68 vCPU-minutes."]}}